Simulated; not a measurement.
{"formula": "Rh7Pt2", "space_group": "P-31m", "property": "Bader charges", "method": {"name": "r²SCAN, with Bader's analysis of the density", "program": "our DFT code", "known_error": "In our tests on over 100 crystals, our DFT code's and VASP's mean charges of an element differed by 0.01 e in the median, and by about 0.3 e at most, in perchlorates, where our DFT code's match a calculation with all the electrons."}, "notes": ["Sites are numbered by element in the order of the structure's list, and are given only where an element's atoms differ by 0.05 e or more.", "A Bader charge is not an oxidation state: in a salt it's usually smaller, and in an alloy it also counts how the atoms share the space.", "Our own script averages the atoms' charges, and gives any maximum of the density on a bond between two like atoms of a non-metal or metalloid to those atoms.", "Electrons between the atoms, as in an electride, count as an atom's unless the density has a maximum there.", "The values leave out spin–orbit coupling."], "structure": {"cell": {"a": 4.693, "c": 6.64}, "sites": [["Rh", "1a", 0, 0, 0], ["Rh", "6k", 0.3314, 0, 0.3381], ["Pt", "2c", "1/3", "2/3", 0]], "relaxed_in": "r²SCAN", "starting_structure": "a calculated one from the Alexandria database"}, "values": {"mean_charges_e": {"Rh": 0.07, "Pt": -0.24}, "charges_of_unlike_sites_e": {"Rh1": 0.13, "Rh2": 0.06}, "mean_basin_volumes_Å3": {"Rh": 13.7, "Pt": 15.5}}, "ground_state": {"method": "r²SCAN", "program": "our DFT code", "energy_above_hull_meV_per_atom": 8, "magnetic_order": "none"}, "run_times": {"this_property": ["Our DFT code, r²SCAN single point with Bader charges (9 atoms, 648 k-points): 26 s on 4 vCPUs (AMD EPYC)."]}}